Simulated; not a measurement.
{"formula": "Cs3ScU2Se6", "space_group": "C2/m", "property": "electric field gradients and quadrupole couplings", "method": {"name": "r²SCAN+rVV10", "program": "dft", "known_error": "In our tests on 74 crystals, none a known magnet or with a U, 83 quadrupole couplings lay typically 10% from the measured ones, but small ones can be far off, and in four salts with nearly degenerate d orbitals Fe's Mössbauer splittings were mostly 1.6 to 3 times too large."}, "notes": ["The gradients are for atoms at rest. Vzz is the tensor's principal value of largest size. A coupling is the size of eQVzz/h, for the isotope's tabulated quadrupole moment Q (Stone, IAEA, INDC(NDS)-0833, 2021). A site's number counts its element's sites in the structure's order.", "Spin–orbit coupling is left out, which can move the gradients at and beside U. In our tests it moved some heavy elements' by next to nothing, and Bi's in Bi₂Se₃ by over half.", "The gradients are those of the magnetic state, whose order, uneven filling of the orbitals or slight distortion can give a site a gradient or an asymmetry that the structure's symmetry forbids. Where it makes a site's atoms differ, the largest is given. An NQR line leaves out the hyperfine field of that order, which would split it.", "The remaining notes are on the crystal's structure and ground state.", "A partly filled 5f shell has several states in r²SCAN, and a calculation can end in one that is up to 0.1 eV per atom above the lowest, with another gap and another ranking of the magnetic orders.", "The ground state's moments on uranium are the spins alone, without the orbital moments that spin–orbit coupling brings. The real moments on uranium, and their order, may be quite different, or they may vanish.", "r²SCAN puts the filled 5f levels of uranium too high and the empty ones too low, which can close a gap, and then makes its magnetic order unreliable.", "r²SCAN+rVV10 can give a metal moments that are too large, or that the real one lacks, and can choose the wrong order."], "caution": "The crystal's structure or ground state is in some doubt; see the notes after the results.", "structure": {"cell": {"a": 7.334, "b": 12.685, "c": 8.672, "beta": 106.37}, "sites": [["Cs", "2a", 0, 0, 0], ["Cs", "4g", 0, 0.3296, 0], ["Sc", "2d", 0, 0.5, 0.5], ["U", "4h", 0, 0.1661, 0.5], ["Se", "4i", 0.2473, 0, 0.6881], ["Se", "8j", 0.2196, 0.3423, 0.6859]], "relaxed_in": "r²SCAN+rVV10", "starting_structure": "a calculated one from the Alexandria database"}, "values": {"sites": {"Cs1": {"Vzz_1e21_V_per_m2": -15.2, "asymmetry": 0.03, "isotope": "133Cs", "quadrupole_coupling_size_MHz": 1.26, "highest_NQR_line_MHz": 0.27}, "Cs2": {"Vzz_1e21_V_per_m2": -14.9, "asymmetry": 0.03, "isotope": "133Cs", "quadrupole_coupling_size_MHz": 1.24, "highest_NQR_line_MHz": 0.265}, "Sc": {"Vzz_1e21_V_per_m2": 0.18, "asymmetry": 0.24, "Vzz_axis": "towards a neighbouring Se", "isotope": "45Sc", "quadrupole_coupling_size_MHz": 0.942, "highest_NQR_line_MHz": 0.201}, "U": {"Vzz_1e21_V_per_m2": null}, "Se1": {"Vzz_1e21_V_per_m2": 4.21, "asymmetry": 0.15}, "Se2": {"Vzz_1e21_V_per_m2": 4.08, "asymmetry": 0.11}}}, "ground_state": {"method": "r²SCAN+rVV10", "program": "dft", "energy_above_hull_meV_per_atom": 11, "magnetic_order": "ferromagnetic", "kind_of_order_is_decided_in_this_method": false}, "notes_on_the_results": {"notes": ["In 10²¹ V/m², Vzz comes out as +11.0 (asymmetry 0.04) at U. That isn't given as a value, since the f shell may be partly filled, and this calculation can't be relied on for which of its orbitals are filled.", "At Cs1, Cs2, Se1 and Se2, a coarser mesh of k-points may change the gradient by up to a quarter, or by 0.04 × 10²¹ V/m² where it is small.", "The remaining notes are on the crystal's structure and ground state.", "The magnetic order is undecided, since an order that lay near or below parallel spins in rougher runs has no final run on this structure.", "The ground state's bands, in r²SCAN+rVV10, touch or overlap only slightly, and that functional can close a real gap."]}, "run_times": {"this_property": ["r²SCAN+rVV10 single point with electric field gradients, with its SCF unconverged, 2 runs (24 atoms, spin-polarised): 21 min (120 k-points) and 74 min (240 k-points) on 16 vCPUs (Intel Xeon).", "r²SCAN+rVV10 single point with electric field gradients (24 atoms, 240 k-points, spin-polarised): 2.5 h on 16 vCPUs (Intel Xeon).", "r²SCAN+rVV10 single point with electric field gradients (24 atoms, 120 k-points, spin-polarised): 36 min on 32 vCPUs (Intel Xeon).", "Together these used 85 vCPU-hours."]}}